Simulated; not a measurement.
{"title": "On GaN(0001), with three Cl for every four top Ga atoms, one Ga atom takes 1 Br in exchange for the surface's halide", "sort": "ligand exchange", "process": "A model of a step in thermal atomic layer etching. Materials and reagents are varied systematically, so this pair needn't be a known or workable etch.", "surface": "GaN(0001), with three Cl for every four top Ga atoms. The reacting atom is one of the top Ga atoms, chosen for its bonds to Cl. It starts with 3 N and 2 Cl as neighbours, of which no Cl is terminal.", "notation": "Each energy is that of its equation's right side less the left, so it's negative where energy is released. What isn't in square brackets is a gas.", "series": [{"series": "On chlorides, heavier halides and chlorinated surfaces, a metal atom takes 1 Br in exchange for the surface's halide", "what_changes": "the surface", "here": "GaN(0001), with three Cl for every four top Ga atoms"}, {"series": "On GaN(0001), with three Cl for every four top Ga atoms, one Ga atom takes 1 of an anionic ligand in exchange for the surface's halide", "what_changes": "the ligand", "here": "Br"}, {"series": "On GaN(0001), with three Cl for every four top Ga atoms, one Ga atom takes one Br after another", "what_changes": "their number", "here": 1}], "method": {"slab": "The slab was cut from the bulk crystal, with 4 bilayers, and H on three in four of the back's N atoms, which fills its bands. The lowest 2 bilayers and those H are held. For this record DFT relaxed all but the 57 held atoms of the slab's 114 (Ga₄₈N₄₈H₉Cl₉), in a periodic cell of 11.01 by 11.01 Å at 120° (1.05 nm²) that is 32.5 Å high.", "dft": "Plane-wave PAW DFT in our DFT code, with a cutoff of 570 eV (around which the plane waves fade out), a 2×2 mesh of k-points shifted from Γ by 0.5 and 0.5 of a step, Gaussian smearing of 0.02 eV and a dipole correction. Each gas is one molecule in a box, at the same cutoff. Structures were converged on r²SCAN+rVV10's own forces, to 0.03 eV/Å unless a doubt says otherwise, by our optimiser, in which a learned potential only chooses the next point. Each energy is then a single point with a search for lower electronic states, magnetic ones included. The values in HSE06-D3(BJ), rev-vdW-DF2, RPBE and ωB97M-V are such single points on r²SCAN+rVV10's structures, and not those methods' own minima or saddles. RPBE has no dispersion term, so can put a state that dispersion binds, as it does a large adsorbed molecule, far too high.", "search": "Each changed surface was searched with the potential PET-MAD-S 1.6, learned from r²SCAN without spin, with D3(BJ) added, in 144 relaxations from random starts, short hot dynamics, ligands placed anew and hops of anions. Only forms in which every ligand is whole and bonded to the reacting atom, and no other metal atom has moved by over 1.6 Å, were counted. Molecules' shapes and spins were searched with the learned potential OrbMol-v2. DFT relaxed the lowest one or few of each, and its own lowest is given. A lower form may exist."}, "known_errors": ["This sort missed our check against the temperatures at which chlorosilanes and TiCl₄ begin to etch fluoride powders, which tests only an order. Over 17 cases, the energy of an atom's whole removal from one flat face in r²SCAN+rVV10 put 28 of 38 like pairs (74%) in the measured order, where the mark was 75% and chance gives 50%. Those cases rest on seven slabs, and no other ligand or sort of surface was tested.", "A search with twice the effort and another seed led DFT to a form of one of the changed surfaces over 0.1 eV lower in 11 of 46 repeated cases (by up to 1.33 eV). Those repeats were made without any deeper search. On halides, slabs with 1.5 to 2.1 times the atoms changed 12 cases' energies by 0.076 eV on average (2.1% of their mean size), and by at most 0.22. VASP, on the same structures and where it found the same total moments, changed 26 cases' energies by 0.035 eV on average (1.3% of their mean size), and by at most 0.18. A finer k-mesh changed 24 cases' energies by 0.007 eV on average (0.2% of their mean size), and by at most 0.08.", "With two or more ligands on the atom, one search alone can miss a far lower form. ", "Molecules and crystals passed our check of the changes between like cases, against measured or tabulated enthalpies, which include the vibrations that these energies lack. r²SCAN+rVV10's mean errors, with their shares of the enthalpies' mean size, were 0.17 eV (5%) for 19 sublimations of halides, 0.10 eV (9%) for 13 gaseous dimers and adducts, 0.31 eV (33%) for 9 gas reactions that each exchange two to four F for Cl (half of it from InF₃ alone) and 0.33 eV (35%) for 4 reactions that form gaseous acetylacetonates. In the first two groups its values mostly lie above the enthalpies. On r²SCAN+rVV10's structures the four shares were 4, 8, 50 and 52% in HSE06-D3(BJ); 11, 10, 39 and 46% in rev-vdW-DF2; 43, 42, 41 and 53% in RPBE; 4, 5, 35 and 24% in ωB97M-V.", "Energies are electronic ones, extrapolated to no smearing, with no zero-point, thermal or entropy terms and no spin–orbit coupling. They hold for this slab and coverage, and the slab's size wasn't varied for this case.", "These are differences between minima. No barrier was calculated, nor any decomposition of the ligands, and each gas is the one written molecule, though some would condense or form larger ones."], "doubts": ["The slab is undoped, so the field of the crystal's spontaneous polarisation isn't screened by carriers."], "values": [{"quantity": "energy to take up the last ligand from its acid", "definition": "[the starting surface] + HBr → [the surface with 1 Br on its Ga atom and 1 Cl fewer] + HCl", "eV": {"r²SCAN+rVV10": -0.14, "HSE06-D3(BJ)": -0.2, "rev-vdW-DF2": -0.16, "RPBE": -0.17, "ωB97M-V": -0.2}, "agreement": "The 4 methods with dispersion agree on the sign, and span 0.06 eV, or 43% of r²SCAN+rVV10's value. RPBE, without dispersion, has the same sign as r²SCAN+rVV10."}], "states": {"about": "All of these are r²SCAN+rVV10's, unless a key names another method. An atom's number is its place in the cell, and a bonded neighbour is any atom within about 1.3 times the sum of the covalent radii. A slab's gap and edges are those of the whole thin slab at its k-points, surface states and underside included, so they aren't the material's own. Those points omit Γ, so they can overstate even the slab's gap, and serve only to compare states. The dipole is the whole cell's, and is positive where its positive end is on top. Numbers differ from state to state. Positions are those of the reacting atom, its ligands and their bonded neighbours, or of the atoms around a vacancy, with the vacuum along +z.", "each": [{"state": "the starting surface", "formula": "Ga₄₈N₄₈H₉Cl₉", "bonded_neighbours_Å": {"Ga90": "N74 1.95, N78 1.97, N81 1.98, Cl111 2.58, Cl107 2.64"}, "bonds_that_tie_it_to_the_surface_Å": {"Ga90": [1.95, 1.97, 1.98, 2.58, 2.64]}, "bader_charges_e": {"Ga90": 1.68}, "gap_eV": {"r²SCAN+rVV10": 3.03, "HSE06-D3(BJ)": 3.75}, "band_edges_from_the_vacuum_eV": {"r²SCAN+rVV10": {"highest_filled": -7.92, "lowest_empty": -4.89}, "HSE06-D3(BJ)": {"highest_filled": -8.5, "lowest_empty": -4.75}}, "dipole_e_Å": -2.03, "positions_Å": "N74 3.71 -0.10 14.73; N78 3.63 3.10 14.79; N81 6.39 1.68 14.70; Ga90 4.57 1.50 15.44; Cl107 2.76 0.96 17.29; Cl111 6.00 0.35 17.26"}, {"state": "the surface with 1 Br on its Ga atom and 1 Cl fewer", "formula": "Ga₄₈N₄₈H₉BrCl₈", "other_starts_relaxed_by_dft_lie_higher_by_eV": [0.02, 0.02, 0.02], "bonded_neighbours_Å": {"Ga90": "N74 1.94, N78 1.96, N81 1.97, Br114 2.53"}, "bonds_that_tie_it_to_the_surface_Å": {"Ga90": [1.94, 1.96, 1.97]}, "ligands'_bonds_to_metal_atoms_Å": ["Br: Br114–Ga90 2.53, Br114–Ga93 2.54"], "rise_from_its_starting_place_Å": -0.04, "bader_charges_e": {"Ga90": 1.63, "Br114": -0.46}, "gap_eV": {"r²SCAN+rVV10": 2.96, "HSE06-D3(BJ)": 3.67}, "band_edges_from_the_vacuum_eV": {"r²SCAN+rVV10": {"highest_filled": -7.91, "lowest_empty": -4.95}, "HSE06-D3(BJ)": {"highest_filled": -8.48, "lowest_empty": -4.81}}, "dipole_e_Å": -2.06, "positions_Å": "N74 3.71 -0.03 14.74; N78 3.61 3.09 14.78; N81 6.47 1.67 14.69; Ga90 4.64 1.54 15.40; Ga93 7.27 0.03 15.40; Br114 5.92 0.74 17.43"}, {"state": "HBr", "formula": "HBr", "bonded_neighbours_Å": {"H1": "Br2 1.42"}, "bader_charges_e": {"H1": 0.13, "Br2": -0.13}}, {"state": "HCl", "formula": "HCl", "bonded_neighbours_Å": {"H1": "Cl2 1.28"}, "bader_charges_e": {"H1": 0.29, "Cl2": -0.29}}]}, "run_times": ["r²SCAN+rVV10 relaxation in our DFT code, with the learned potential PET-MAD choosing the steps, 5 runs (114 atoms): 67 to 108 s each on 16 vCPUs (AMD EPYC).", "r²SCAN+rVV10 single point in our DFT code, with a search for lower electronic states, 5 runs (114 atoms): 192 to 299 s each on 16 vCPUs (AMD EPYC, Intel Xeon).", "search for low forms with the learned potential PET-MAD and D3(BJ), 2 runs (114 atoms): 1,057 to 3,644 s each on 16 vCPUs (AMD EPYC).", "rev-vdW-DF2 single point in our DFT code, with a search for lower electronic states, 2 runs (114 atoms): 110 to 173 s each on 16 vCPUs (AMD EPYC, Intel Xeon).", "RPBE single point in our DFT code, with a search for lower electronic states, 2 runs (114 atoms): 128 to 138 s each on 16 vCPUs (AMD EPYC, Intel Xeon).", "HSE06-D3(BJ) single point in our DFT code, with a search for lower electronic states, 2 runs (114 atoms): 26 to 27 s each on one H100.", "ωB97M-V single point in our DFT code, with a search for lower electronic states, 2 runs (114 atoms): 77 to 87 s each on one H100.", "search for a molecule's low forms with the learned potential OrbMol-v2, 2 runs (2 atoms): 9 s each on 8 vCPUs (AMD EPYC).", "r²SCAN+rVV10 relaxation of a molecule in our DFT code, with the learned potential OrbMol-v2 choosing the steps, 2 runs (2 atoms): 13 s each on 16 vCPUs (AMD EPYC).", "r²SCAN+rVV10 single point of a molecule in our DFT code, with a search for lower electronic states, 2 runs (2 atoms): 36 to 37 s each on 8 vCPUs (AMD EPYC).", "rev-vdW-DF2 single point of a molecule in our DFT code, with a search for lower electronic states, 2 runs (2 atoms): 19 to 21 s each on 8 vCPUs (AMD EPYC).", "RPBE single point of a molecule in our DFT code, with a search for lower electronic states, 2 runs (2 atoms): 9 s each on 8 vCPUs (AMD EPYC).", "HSE06-D3(BJ) single point of a molecule in our DFT code, with a search for lower electronic states, 2 runs (2 atoms): 17 to 21 s each on 8 vCPUs (AMD EPYC).", "ωB97M-V single point of a molecule in our DFT code, with a search for lower electronic states, 2 runs (2 atoms): 59 to 60 s each on 8 vCPUs (AMD EPYC)."]}